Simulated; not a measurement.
{"formula": "AgF", "space_group": "P6_3/mmc", "property": "Bader charges", "method": {"name": "r²SCAN, with Bader's analysis of the density", "program": "our DFT code", "known_error": "In our tests on over 100 crystals, our DFT code's and VASP's mean charges of an element differed by 0.01 e in the median, and by about 0.3 e at most, in perchlorates, where our DFT code's match a calculation with all the electrons."}, "notes": ["A Bader charge is not an oxidation state: in a salt it's usually smaller, and in an alloy it also counts how the atoms share the space.", "Our own script averages the atoms' charges, and gives any maximum of the density on a bond between two like atoms of a non-metal or metalloid to those atoms.", "The remaining notes are on the crystal's structure and ground state.", "A crystal with this formula and space group has been made, but this one began from another, predicted structure, and needn't have the same arrangement of atoms.", "r²SCAN puts Cu's and Ag's filled d levels too high, so such a compound's gap is typically 1 to 2 eV too narrow, and can close."], "caution": "The crystal's structure or ground state is in some doubt; see the notes after the results.", "structure": {"cell": {"a": 4.117, "c": 4.861}, "sites": [["Ag", "2c", "1/3", "2/3", 0.25], ["F", "2d", "1/3", "2/3", 0.75]], "relaxed_in": "r²SCAN", "starting_structure": "a calculated one from the Alexandria database"}, "values": {"mean_charges_e": {"Ag": 0.75, "F": -0.75}, "mean_basin_volumes_Å3": {"Ag": 22.1, "F": 13.6}}, "ground_state": {"method": "r²SCAN", "program": "our DFT code", "energy_above_hull_meV_per_atom": 98, "magnetic_order": "none"}, "notes_on_the_results": {"notes": ["The remaining notes are on the crystal's structure and ground state.", "The crystal lies 98 meV per atom above another structure of this formula, one from our own calculations in space group P6_3/mmc too but with its atoms arranged differently.", "Another structure of this formula, a measured one (COD 9008598) in space group Fm-3m, lies 78 meV per atom below the crystal."]}, "run_times": {"this_property": ["Our DFT code, r²SCAN single point with Bader charges (4 atoms, 648 k-points): 8 s on 4 vCPUs (Intel Xeon)."]}}